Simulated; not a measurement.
{"formula": "Zr3RuAl3Si2", "space_group": "P-62m", "property": "Bader charges", "method": {"name": "r²SCAN, with Bader's analysis of the density", "program": "our DFT code", "known_error": "In our tests on over 100 crystals, our DFT code's and VASP's mean charges of an element differed by 0.01 e in the median, and by about 0.3 e at most, in perchlorates, where our DFT code's match a calculation with all the electrons."}, "notes": ["A Bader charge is not an oxidation state: in a salt it's usually smaller, and in an alloy it also counts how the atoms share the space.", "Our own script averages the atoms' charges, and gives any maximum of the density on a bond between two like atoms of a non-metal or metalloid to those atoms.", "Electrons between the atoms, as in an electride, count as an atom's unless the density has a maximum there."], "caution": "The crystal's structure or ground state is in some doubt; see the notes after the results.", "structure": {"cell": {"a": 6.603, "c": 4.032}, "sites": [["Zr", "3f", 0.4216, 0, 0], ["Ru", "1a", 0, 0, 0], ["Al", "3g", 0.7618, 0, 0.5], ["Si", "2d", "1/3", "2/3", 0.5]], "relaxed_in": "r²SCAN", "starting_structure": "a calculated one from the Alexandria database"}, "values": {"mean_charges_e": {"Zr": 1.42, "Ru": -3.82, "Al": 1.49, "Si": -2.45}, "mean_basin_volumes_Å3": {"Zr": 14.8, "Ru": 31.0, "Al": 8.4, "Si": 25.8}}, "ground_state": {"method": "r²SCAN", "program": "our DFT code", "energy_above_hull_meV_per_atom": 66, "magnetic_order": "ferromagnetic", "kind_of_order_is_decided_in_this_method": false}, "notes_on_the_results": {"notes": ["The remaining notes are on the crystal's structure and ground state.", "The magnetic order is undecided, since the lowest states are too close to rank with confidence. DFT often gives a metal weak moments that the real one lacks, so this one's may not be real."]}, "run_times": {"this_property": ["Our DFT code, r²SCAN single point with Bader charges (9 atoms, 768 k-points, spin-polarised): 71 s on 4 vCPUs (AMD EPYC)."]}}